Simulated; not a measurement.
{"material": "amorphous Ge₂₁Sn₁₅Se₆₄", "nominal_atomic_percent": {"Ge": 21.0, "Se": 64.0, "Sn": 15.0}, "how_its_cells_were_made": "A learned potential (a NEP) cooled 6 melts of about 100 atoms (starting temperature 1200 K) at 0.7 K/ps, under 0.3 GPa, and another, PET-MAD, annealed them. VASP, in r²SCAN+rVV10 without spin, then relaxed each glass's atoms and volume at 0 K. The melts were cooled under a load, which was chosen to bring six trial glasses near their measured densities. So fast a quench leaves more disorder than a real glass has, and the composition may really crystallise or unmix.", "cell": "Number 3 of 6. One cell's values scatter about the glass's.", "atoms_in_the_cell": {"Ge": 21, "Se": 64, "Sn": 15}, "structure": {"method": "A learned potential's quench, last relaxed in r²SCAN+rVV10 by our DFT code.", "cubic_cell_side_angstrom": 14.576, "positions_angstrom": {"Ge": [[7.77, 2.71, 11.46], [9.93, 4.57, 6.64], [10.36, 3.37, 9.37], [14.54, 13.96, 10.7], [3.98, 5.35, 3.22], [11.58, 11.92, 12.5], [12.85, 9.22, 11.8], [5.6, 11.73, 1.26], [7.42, 9.03, 10.8], [13.0, 13.7, 3.15], [3.56, 9.54, 7.61], [6.38, 6.0, 1.35], [14.09, 7.13, 9.85], [7.77, 11.4, 8.75], [2.48, 3.72, 6.44], [0.98, 7.07, 6.57], [10.33, 11.43, 3.13], [13.16, 2.37, 0.95], [2.58, 1.67, 9.71], [5.52, 4.44, 12.73], [4.46, 14.35, 2.06]], "Se": [[0.52, 9.01, 11.06], [11.49, 5.2, 8.39], [12.81, 6.72, 2.89], [4.24, 5.07, 5.56], [3.05, 1.56, 1.39], [6.26, 13.92, 0.55], [2.3, 11.1, 6.34], [0.19, 1.67, 9.91], [11.39, 3.78, 0.32], [11.52, 10.68, 10.5], [5.44, 7.85, 10.45], [7.3, 0.62, 10.34], [10.05, 3.31, 11.7], [3.61, 10.55, 9.78], [12.0, 0.28, 1.28], [12.65, 11.41, 2.69], [3.59, 1.63, 11.88], [6.88, 2.71, 13.67], [6.04, 10.1, 14.18], [0.73, 5.19, 10.18], [3.47, 3.6, 8.61], [8.34, 3.59, 8.14], [9.23, 13.46, 2.71], [3.25, 3.78, 12.75], [8.16, 0.66, 6.17], [0.22, 2.06, 13.84], [1.66, 13.15, 12.04], [5.37, 0.08, 4.22], [8.53, 9.03, 8.63], [8.68, 2.35, 2.7], [12.57, 14.13, 12.19], [1.22, 8.92, 0.73], [6.13, 12.46, 7.57], [5.12, 7.38, 2.85], [11.39, 1.3, 8.76], [7.11, 11.35, 11.03], [9.75, 9.56, 1.65], [0.76, 13.56, 3.31], [12.79, 10.37, 13.88], [8.65, 6.27, 1.22], [13.95, 3.03, 3.08], [3.32, 12.27, 1.67], [8.89, 8.22, 12.51], [0.4, 4.79, 6.2], [1.66, 8.28, 4.64], [13.59, 7.93, 7.64], [5.36, 6.52, 13.84], [14.51, 5.59, 13.99], [9.77, 10.37, 5.14], [9.59, 12.61, 13.57], [5.44, 8.99, 6.33], [3.7, 14.45, 8.66], [12.02, 7.09, 11.12], [2.06, 5.05, 1.95], [11.37, 3.14, 5.44], [2.65, 7.38, 8.23], [9.89, 12.42, 8.39], [5.48, 3.85, 2.02], [8.74, 6.01, 5.27], [2.24, 1.5, 5.73], [12.21, 14.34, 5.25], [6.57, 4.58, 10.61], [6.06, 10.73, 3.35], [14.27, 12.63, 8.79]], "Sn": [[8.03, 8.76, 3.71], [9.09, 0.25, 8.56], [8.58, 10.27, 14.0], [10.15, 4.77, 3.12], [7.44, 12.59, 5.0], [2.24, 12.34, 8.58], [1.83, 7.34, 13.19], [12.11, 6.47, 0.29], [0.09, 13.86, 14.16], [6.44, 7.13, 7.95], [13.51, 4.08, 11.96], [0.69, 7.19, 2.52], [1.36, 1.47, 3.33], [6.59, 2.67, 4.47], [10.08, 1.0, 4.46]]}}, "density": {"method": "The volume that VASP's r²SCAN+rVV10 gave after the learned potential's quench.", "known_error": "It was about 4% under the measured density in 32 chalcogenide glasses and films.", "g_per_cm3": 4.48}, "thermal_conductivity": {"method": "Calculated by the harmonic theory of Allen and Feldman, in r²SCAN+rVV10 without spin, by our plane-wave PAW DFT code. That relaxed the cell's atoms again at its volume, to 0.003 eV/Å, and found its force constants by perturbation theory, at 300 eV and Γ. They were interpolated to 4×4×4 wavevectors, with the long-ranged forces of the Born charges. A mode's diffusivity sums its couplings to the others by the heat flux, and we gave that sum's delta function a Gaussian's standard deviation of 0.39 meV, which is four spacings of the lower half of the modes. The modes have Bose–Einstein statistics, and the structure is frozen at every temperature. Anharmonicity, the long free paths of sound waves, any electrons' heat and a film's interfaces are left out.", "known_error": "It usually reads low, and it failed its check on changes. For about 35 chalcogenide glasses and films at room temperature, it gave a median of about 0.75 of the measured value, and 0.6 to 1.15 for eight in ten. Most bulk selenides read about 0.7, as did Ge₂Sb₂Te₅, the best-measured film, while one laboratory's films and two Te-rich glasses mostly read high. It followed the changes among bulk Ge–Ga–Se glasses, but among like tellurides it did worse than assuming none. Other temperatures are unchecked, and many such glasses soften or crystallise below 600 K.", "at_300_k_w_per_m_k": 0.14, "along_x_y_and_z_at_300_k_w_per_m_k": [0.129, 0.136, 0.154], "by_temperature_w_per_m_k": {"100 K": 0.125, "150 K": 0.133, "200 K": 0.137, "250 K": 0.139, "300 K": 0.14, "400 K": 0.141, "500 K": 0.141, "600 K": 0.141}}, "dielectric_response": {"method": "Perturbation theory in r²SCAN+rVV10 by our DFT code, on one shifted k-point, with the ions' part from the harmonic modes at Γ. One soft mode can dominate that part in a cell.", "known_error": "These weren't checked against measurements, and defect levels in a quenched cell's gap can inflate them. In 99 chalcogenide cells the electronic constant was a median 6% above that of a method in VASP, and the static one 9%. In this cell, the program warned that the k-points may be too few for this response.", "electronic_dielectric_constant": 7.2, "static_dielectric_constant": 13.0, "mean_born_charges_e": {"Ge": 2.48, "Se": -1.48, "Sn": 2.84}}, "run_times": ["r²SCAN+rVV10 relaxation, perturbation theory with a field and Allen–Feldman sums in our DFT code (100 atoms): 1,244 s on 16 vCPUs (AMD EPYC)."]}